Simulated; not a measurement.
{"formula": "Sr2NpO5", "space_group": "C2/c", "property": "relaxed structure and formation energy", "method": {"name": "r²SCAN+U (U = 1 eV on Np)", "program": "dft", "known_error": "On 18 oxides and halides of Np and Pu in our tests, each left out of the fit of its elements' energies, it missed measured formation enthalpies by 0.04 eV per atom on average, but, partly against estimated enthalpies, it put some halides 0.05 to 0.27 too low."}, "notes": ["A learned potential took the relaxation's first steps, and DFT finished it. No distortion of lower symmetry was looked for, except any that an order of spins or orbitals brings, so the crystal may be unstable against one.", "The values with spin–orbit coupling rest on a further run, with no atom moved and the spins started along c. All the others leave it out.", "The hull is built from a list of measured and predicted phases of these elements, in the same method. Most of those were relaxed by a learned potential and then loosely by DFT, which in a few left the potential's cell as it was.", "The energies of the metals with a U, and of O₂, F₂ and Cl₂, each have a shift that is fitted to measured formation enthalpies.", "A label such as O1 counts that element's sites, in the structure's order.", "The formation energy is relative to fcc Sr (ferromagnetic in r²SCAN, unlike the real metal; the moments lower that metal by about 8 meV per Sr atom), Np's fitted energy and O₂'s fitted energy.", "The moments on neptunium are the spins alone, without the orbital moment, which opposes the spin and is usually as large or larger. The real moments on neptunium, and their order, may be quite different, or they may vanish.", "Neptunium has no stable isotope, so this crystal is radioactive.", "Its gap is called direct or indirect in the zone of the magnetic cell, which is twice as large as the crystal's primitive cell and folds its bands.", "The formation energy isn't corrected for spin–orbit coupling.", "In our tests on NpO₂ and PuO₂, the gap in r²SCAN+U was 0.9 to 1.4 eV too narrow (against the measured gaps in McCleskey et al., J. Appl. Phys. 113, 013515, 2013).", "With spin–orbit coupling a gap in r²SCAN+U is usually too narrow, so it needn't be nearer the real one than the gap without.", "r²SCAN+U can choose the wrong magnetic order, or give one to a crystal that really has none."], "caution": "Some of these results are doubtful; see the notes after them.", "values": {"formation_energy_eV_per_atom": -3.256, "energy_above_hull_meV_per_atom": 0, "band_gap_eV": 2.74, "gap_is_direct": true, "least_direct_gap_eV": 2.74, "density_g_per_cm3": 6.36, "volume_Å3_per_atom": 16.06, "magnetic_order": "antiferromagnetic", "kind_of_order_is_decided_in_this_method": true, "net_moment_μB_per_formula_unit": 0.0, "band_gap_with_spin_orbit_eV": 2.27, "dimensions_of_bonding": 3, "is_polar": false, "nearest_neighbours_Å": {"Np–O": 1.96, "Sr–O": 2.45}, "neighbours": {"Sr": "7 O at 2.45 to 2.74 Å", "Np": "6 O (2 at 1.96, 2 at 2.07 and 2 at 2.20 Å) [NpO₆ octahedron, uneven bonds, angles 83 to 97°]", "O1": "2 Np at 2.20 Å (136° apart) and 2 Sr at 2.61 Å", "O2": "1 Np at 1.96 Å and 3 Sr (1 at 2.51, 1 at 2.69 and 1 at 2.74 Å)", "O3": "1 Np at 2.07 Å and 3 Sr (1 at 2.45, 1 at 2.47 and 1 at 2.66 Å)"}, "shortest_distances_of_other_pairs_Å": {"Sr–Sr": 3.66, "Sr–Np": 3.66}, "lowest_mixture_of_other_formulas": [{"formula": "Sr3NpO6", "space_group": "R-3", "share_of_atoms": 0.625, "formation_energy_eV_per_atom": -3.249, "structure_is_from": "Alexandria"}, {"formula": "SrNpO4", "space_group": "Pbcm", "share_of_atoms": 0.375, "formation_energy_eV_per_atom": -3.217, "structure_is_by_analogy": true}], "energy_above_that_mixture_meV_per_atom": -19}, "structure": {"cell": {"a": 11.763, "b": 5.688, "c": 8.163, "beta": 109.78}, "sites": [["Sr", "8f", 0.1695, 0.4634, 0.3335], ["Np", "4a", 0, 0, 0], ["O", "4e", 0, 0.1439, 0.25], ["O", "8f", 0.1311, 0.2259, 0.0268], ["O", "8f", 0.136, 0.2437, 0.6012]], "relaxed_in": "r²SCAN+U (U = 1 eV on Np)", "before_relaxation": {"source": "a calculated one from the Alexandria database", "space_group": "C2/c", "cell": {"a": 11.881, "b": 5.732, "c": 8.215, "beta": 109.88}, "sites": [["Sr", "8f", 0.1698, 0.4644, 0.3331], ["Np", "4a", 0, 0, 0], ["O", "4e", 0, 0.1414, 0.25], ["O", "8f", 0.1302, 0.2288, 0.0267], ["O", "8f", 0.1363, 0.2413, 0.6011]]}}, "notes_on_the_results": {"notes": ["The lowest orders that were compared lie within 1 meV per magnetic atom of each other, so in this method the crystal would order only below about 10 K, if at all, unless other pairs of spins couple more strongly.", "Through its 7 O, Sr shares edges with 6 Sr and 3 Np, and corners with 1 Sr and 2 Np. Through its 6 O, Np shares edges with 6 Sr, and corners with 4 Sr and 2 Np (Np–O–Np 136°).", "Another structure of this formula, one built by analogy with a form of Sr₂UO₅, in space group P2_1/c, lies 1 meV per atom above the crystal, which counts as a tie, and has nearly the same volume.", "Occupations of the f shells' natural orbitals, out of 1 for each spin, with U = 1 eV on Np: Np, majority 1.00, 0.46, 0.37, 0.26, 0.15, 0.14, 0.10 and minority 0.36, 0.27, 0.19, 0.14, 0.13, 0.10, 0.00. These 5f orbitals are found without spin–orbit coupling, which would mix them, so the real states are combinations of them.", "The electrons with a U may settle in several states, and this is the lowest that a search found in this cell."]}, "run_times": {"relaxation_and_ground_state": ["The learned potential PET-OMat, first guess at the structure, which DFT may not use (16 atoms): 11 s on 4 vCPUs (Intel Xeon).", "r²SCAN+U single point, 7 runs (16 atoms): from 12 s (36 k-points, light settings) to 48 s (48 k-points, spin-polarised, light settings) on 4 vCPUs, summing to 3.4 min.", "r²SCAN+U single point, 12 runs (spin-polarised): from 11 s (32 atoms, 18 k-points, light settings) to 4.7 min (32 atoms, 120 k-points) on 16 vCPUs (Intel Xeon), summing to 11 min.", "r²SCAN+U search for the lowest filling of the orbitals, 2 runs (spin-polarised, light settings): 22 s (16 atoms, 15 k-points) and 26 s (32 atoms, 6 k-points) on 4 vCPUs.", "r²SCAN+U relaxation (16 atoms, 36 k-points, spin-polarised, 7 steps): 90 s on 16 vCPUs (Intel Xeon).", "r²SCAN+U single point with band energies, 3 runs (32 atoms, spin-polarised): from 43 s (12 k-points, bands at 10 k-points) to 4.5 min (120 k-points, bands at 109 k-points) on 16 vCPUs (Intel Xeon), summing to 7.5 min.", "r²SCAN+U+SOC single point with band energies (32 atoms, 12 k-points, bands at 10 k-points): 5.9 min on 16 vCPUs (Intel Xeon).", "r²SCAN+U+SOC single point with band energies (32 atoms, 12 k-points, with a search for the band edges over many further k-points): 58 min on 32 vCPUs (Intel Xeon).", "Together these used 38 vCPU-hours."]}}